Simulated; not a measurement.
{"formula": "Sr2Hf3S8", "space_group": "C2/m", "property": "dielectric response", "method": {"name": "r²SCAN perturbation theory for the field, and r²SCAN+rVV10 finite displacements for the vibrations, at 0 K", "program": "dft", "known_error": "In our tests against measurements, in r²SCAN, electronic permittivities over 5, in transition metals' compounds, were typically 16% too high (12 crystals), and static ones under 20 in those compounds were 13% off (10, mostly measured at room temperature)."}, "notes": ["The indices and the reflectance, at normal incidence, hold well below the gap and above the vibrations, and the polarisability is by Clausius and Mossotti's relation. A single permittivity is a mean over directions, and the single index and the reflectance follow from the mean electronic permittivity. The principal indices are listed lowest first, and the birefringence is their spread.", "Tensors have x along a and y in the plane of a and b, and a Born tensor is that of the atom at its site's listed position, with a row for each direction of the field. An element's sites are numbered in the structure's order.", "The listed frequencies are harmonic, at Γ and transverse, with each degenerate set given once. Stability away from Γ wasn't calculated.", "The values leave out spin–orbit coupling.", "The remaining notes are on the crystal's structure and ground state.", "The gap in r²SCAN+rVV10 is typically 20 to 30% too narrow, by our tests."], "values": {"static_permittivity": 17.2, "electronic_permittivity": 5.7, "ionic_permittivity": 11.5, "refractive_index": 2.39, "principal_refractive_indices": [2.189, 2.46, 2.501], "birefringence": 0.312, "reflectance_below_the_gap": 0.168, "electronic_polarisability_Å3_per_formula_unit": 47.8, "static_permittivity_tensor": [[11.0, 0, -2.9], [0, 21.4, 0], [-2.9, 0, 19.3]], "electronic_permittivity_tensor": [[4.88, 0, -0.31], [0, 6.26, 0], [-0.31, 0, 5.97]], "born_charges_e": [{"site": "Sr", "mean": 2.7, "tensor": [[3.58, 0, 0.48], [0, 2.13, 0], [0.69, 0, 2.41]]}, {"site": "Hf1", "mean": 5.13, "tensor": [[3.96, 0, -2.06], [0, 4.8, 0], [-2.52, 0, 6.63]]}, {"site": "Hf2", "mean": 4.65, "tensor": [[2.41, 0, -0.18], [0, 6.63, 0], [-0.03, 0, 4.93]]}, {"site": "S1", "mean": -2.54, "tensor": [[-1.58, 0, 0.1], [0, -2.86, 0], [0.17, 0, -3.19]]}, {"site": "S2", "mean": -2.46, "tensor": [[-2.24, 0, 0.54], [0, -3.94, 0], [0.49, 0, -1.2]]}, {"site": "S3", "mean": -2.46, "tensor": [[-2.07, -0.63, 0.04], [-0.73, -2.18, 0.53], [-0.03, 0.4, -3.13]]}], "infrared_active_frequencies_cm-1": [65, 70, 96, 107, 120, 127, 165, 172, 183, 189, 204, 250, 257, 292, 292, 316, 327, 328], "permittivity_that_each_adds": [0.07, 0.21, 0.75, 0.29, 0.81, 1.63, 4.06, 0.53, 0.85, 0.13, 0.63, 0.19, 0.7, 0.22, 0.11, 0.19, 0.04, 0.1], "other_optical_frequencies_cm-1": [61, 80, 98, 111, 124, 135, 157, 168, 214, 221, 242, 248, 260, 295, 311, 312, 354, 363], "highest_polar_longitudinal_frequency_cm-1": 363}, "structure": {"cell": {"a": 14.247, "b": 7.526, "c": 6.453, "beta": 108.59}, "sites": [["Sr", "4i", 0.2624, 0, 0.8335], ["Hf", "2a", 0, 0, 0], ["Hf", "4h", 0, 0.2627, 0.5], ["S", "4i", 0.1033, 0, 0.402], ["S", "4i", 0.3878, 0, 0.5468], ["S", "8j", 0.1049, 0.2332, 0.8981]], "relaxed_in": "r²SCAN+rVV10", "starting_structure": "a calculated one from the Alexandria database"}, "ground_state": {"method": "r²SCAN+rVV10", "program": "dft", "energy_above_hull_meV_per_atom": 33, "magnetic_order": "none"}, "notes_on_the_results": {"notes": ["Of the 11.5 that the ions add to the mean permittivity, 4.06 comes from the vibration at 165 cm⁻¹ (kinetic energy 79% S and 20% Hf) and 1.63 from that at 127 cm⁻¹ (51% S, 26% Hf and 23% Sr). The lowest vibration that adds 0.1 or more is at 70 cm⁻¹ (54% Hf, 35% Sr and 11% S), and adds 0.21. The polar vibrations' mean frequency, weighted by what each adds and taken over inverse squares, is 145 cm⁻¹.", "The lowest optical vibration's kinetic energy is 86% Hf, and the highest one's 100% S.", "The structure's symmetry forbids piezoelectricity."]}, "run_times": {"this_property": ["r²SCAN+rVV10 finite-difference Γ-point phonons with their ground state (13 atoms, 48 k-points): 94 s on 16 vCPUs (AMD EPYC).", "r²SCAN DFPT permittivity and Born charges with their ground state (13 atoms, 48 k-points, further k-points of its own for the field's response): 29 s on 16 vCPUs (AMD EPYC).", "Together these used 33 vCPU-minutes."]}}